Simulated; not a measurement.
{"formula": "MnWO3F2", "space_group": "Cmcm", "property": "Bader charges", "method": {"name": "r²SCAN+U (U = 1.7 eV on Mn and 3 eV on W), with Bader's analysis of the density", "program": "our DFT code", "known_error": "In our tests on over 100 crystals, our DFT code's and VASP's mean charges of an element differed by 0.01 e in the median, and by about 0.3 e at most, in perchlorates, where our DFT code's match a calculation with all the electrons."}, "notes": ["Sites are numbered by element in the order of the structure's list, and are given only where an element's atoms differ by 0.05 e or more.", "A Bader charge is not an oxidation state: in a salt it's usually smaller, and in an alloy it also counts how the atoms share the space.", "Our own script averages the atoms' charges, and gives any maximum of the density on a bond between two like atoms of a non-metal or metalloid to those atoms.", "The values leave out spin–orbit coupling.", "The remaining notes are on the crystal's structure and ground state.", "In our tests on oxides of divalent Mn or Ni, the gap in r²SCAN with a U was mostly too narrow, by up to 1.8 eV.", "r²SCAN+U can choose the wrong magnetic order, or give one to a crystal that really has none."], "values": {"mean_charges_e": {"Mn": 1.67, "W": 3.22, "O": -1.1, "F": -0.8}, "charges_of_unlike_sites_e": {"O1": -1.18, "O2": -1.06}, "mean_basin_volumes_Å3": {"Mn": 10.4, "W": 9.0, "O": 15.6, "F": 13.4}}, "structure": {"cell": {"a": 3.668, "b": 10.369, "c": 9.787}, "sites": [["Mn", "4a", 0, 0, 0], ["W", "4c", 0, 0.2737, 0.25], ["O", "4c", 0, 0.8194, 0.25], ["O", "8f", 0, 0.1667, 0.112], ["F", "8f", 0, 0.4331, 0.111]], "relaxed_in": "r²SCAN+U (U = 1.7 eV on Mn and 3 eV on W)", "starting_structure": "a calculated one from the Open Quantum Materials Database"}, "ground_state": {"method": "r²SCAN+U", "program": "our DFT code", "energy_above_hull_meV_per_atom": 0, "magnetic_order": "antiferromagnetic"}, "notes_on_the_results": {"notes": ["The remaining notes are on the crystal's structure and ground state.", "The crystal's relaxation began in space group P2_1/m with 14 atoms in the primitive cell, and ended within 0.03 Å of the higher symmetry of space group Cmcm."]}, "run_times": {"this_property": ["Our DFT code, r²SCAN+U single point with Bader charges (28 atoms, 96 k-points, spin-polarised): 40 s on 16 vCPUs (AMD EPYC)."]}}